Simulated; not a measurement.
{"step": "CH3C(O)2CHC(CH3)O* → CH3C(O)2CHC(CH2)O* + H*", "face": "Mo(110)", "about": "Part of a network of reactions for the thermal atomic layer deposition of Mo on itself. The slab was cut from the crystal at rev-vdW-DF2's lattice (a = 3.149 Å), and is 6.7 Å thick, with its lowest 50% of atoms held. In rev-vdW-DF2's tests of this slab with Cl, CO and an adatom, a finer k-mesh than the energies' moved an energy of adsorption by up to 0.03 eV (1.5%), a wider cell (where the site was the same) by 0.02 eV (0.8%), and more held layers by 0.02 eV (0.9%), where the percentages are of those energies' mean size. ", "method": "Plane-wave PAW DFT in our DFT code. rev-vdW-DF2 made the structures and vibrations, from starts that learned potentials proposed, and r²SCAN+rVV10, optB88-vdW and RPBE are single points on those structures. optB88-vdW is close kin to rev-vdW-DF2, so their agreement shows little, and RPBE has no dispersion, so it binds large fragments too weakly. A star marks what is adsorbed. Each fragment is alone in its cell on a clean face, where a film that grows is crowded and rough. Energies are electronic, with no zero-point energy unless they say so. The slab is Mo64, with its lowest 32 atoms held, in a cell of 1.12 nm² by 25 Å, with a dipole correction. Its k-mesh is 2×2 shifted for structures and 3×3 for energies, which are extrapolated from a Gaussian smearing of 0.2 eV. Each energy had a search for lower electronic states. rev-vdW-DF2's also tested for a magnet, and the other methods have spin only where it found one. Wavenumbers are with the slab held still, so by the reduced mass the stretch of a bond to one of its atoms is too low, by up to about half where that atom is much the lighter. Reactants and products are each at their lowest found, and apart, from runs that aren't among those timed here. Atoms count as bonded within 1.22 times the sum of their covalent radii plus 0.1 Å, and hollows of different stacking aren't told apart.", "search": "The learned potential PET-MAD began 18 scans and 40 guesses with the bonds half made, and refined the lowest, which it also tried at 24 other places. Another learned potential climbed from 32 copies of the lowest tops. DFT tried 4 of the lowest paths, and a lower one may exist. Moves between sites and conformers are taken to be faster than the step. One calculator jumped between all these structures, which is the likely cause of any warning on its trajectory's energy.", "known_errors": ["Against 15 barriers of small molecules on Ru, Rh, Ir and NiAl, derived from measurements (three are those of functionals that match molecular beams, one of them RPBE), the mean absolute error was 0.41 eV (46% of the mean size) in rev-vdW-DF2, 0.50 (55%) in r²SCAN+rVV10, 0.35 (39%) in optB88-vdW and 0.16 (18%) in RPBE. On average rev-vdW-DF2 put the 7 from the gas 0.56 eV (77%) too low, the 5 splittings on the surface 0.29 eV (31%) too low and the 3 recombinations 0.28 eV (22%) too high. In rev-vdW-DF2, 29 differences between them of over 0.2 eV (0.87 on average) were 58% off, and 86% had the right sign. So rev-vdW-DF2 missed our pass mark (0.2 eV and 25%, with differences under 50% off and 85% right in sign). RPBE met it. Trends between faces are barely tested. No measured case had a halogen, a precursor or a large ligand, or was on Mo or a silicide.", "A random 162 steps were searched again on PET-MAD alone, about three times as hard and from another seed. In rev-vdW-DF2 its top was over 0.1 eV lower (about 14% of a typical barrier) in 24, and that much higher in 11. Only 10 of the lower ones were converged saddles that lead to the products, and those were at most 0.5 eV lower.", "As a test of the program alone, VASP made r²SCAN+rVV10 single points on the same structures for 1099 steps of smaller fragments without spin. Its barriers differed from our DFT code's by a mean 0.004 eV (0.6% of their mean size), and by at most 0.03."], "outcome": "The top is a saddle that was converged on DFT's forces, with a negative curvature along its mode. DFT relaxations from its two sides gave the structures before and after it. Those could stop at 0.05 eV/Å, so either may be a shelf and no true minimum.", "top_above_the_reactants_eV": {"rev-vdW-DF2": 0.45, "r²SCAN+rVV10": 0.43, "optB88-vdW": 0.49, "RPBE": 0.54, "range": "0.11 eV, 23% of their mean size (0.06 eV without RPBE)"}, "reaction_energy_eV": {"rev-vdW-DF2": -0.52, "r²SCAN+rVV10": -0.61, "optB88-vdW": -0.46, "RPBE": -0.43, "range": "0.18 eV, 36% of their mean size (0.15 eV without RPBE)", "signs": "agree"}, "rates": {"about": "By transition-state theory, at kT/h over the highest in free energy of the top and the two sides, with no tunnelling, diffusion or count of equivalent paths. Where two fragments meet, a constant is per site, and is to be multiplied by both coverages. The adsorbate's atoms vibrate harmonically on a rigid slab, with imaginary modes and those under 50 cm⁻¹ raised to that, which understates the entropy of what is loosely bound.", "°C": [200, 300, 400], "forward": {"rev-vdW-DF2_zero_point_change_to_the_top_eV": -0.12, "rev-vdW-DF2_prefactor_over_the_top_at_300_°C_per_s": "4.0e+12", "log10_rate_constant_per_s": {"rev-vdW-DF2": [9.1, 9.8, 10.2], "r²SCAN+rVV10": [9.2, 9.9, 10.3], "optB88-vdW": [8.7, 9.4, 9.9], "RPBE": [8.1, 8.9, 9.5], "range": [1.1, 1.0, 0.8], "range_without_RPBE": [0.5, 0.5, 0.4]}}, "backward": {"rev-vdW-DF2_zero_point_change_to_the_top_eV": -0.02, "rev-vdW-DF2_prefactor_over_the_top_at_300_°C_per_s": "1.5e+13", "log10_rate_constant_per_s": {"rev-vdW-DF2": [3.0, 4.8, 6.1], "r²SCAN+rVV10": [2.2, 4.2, 5.5], "optB88-vdW": [3.2, 5.0, 6.3], "RPBE": [2.9, 4.8, 6.1], "range": [1.0, 0.8, 0.8], "range_without_RPBE": [1.0, 0.8, 0.8]}}}, "in_rev-vdW-DF2": {"apart": {"CH3C(O)2CHC(CH3)O*": "C to 2 Mo (×2); O to 2 Mo (×2); O to 3 Mo", "CH3C(O)2CHC(CH2)O*": "C to 2 Mo; C to 1 Mo (×2); O to 2 Mo (×3)", "H*": "H to 3 Mo"}, "along_the_path": {"before": {"eV_against_the_top_on_the_structures_mesh": -0.1, "parting_C1–H3_Å": 1.16, "bonded": "C to 1 Mo (×2); H to 1 Mo; C to 2 Mo; O to 2 Mo (×2); O to 3 Mo"}, "top": {"eV_against_the_top_on_the_structures_mesh": 0.0, "parting_C1–H3_Å": 1.43, "bonded": "C to 1 Mo (×3); H to 1 Mo; O to 2 Mo (×2); O to 3 Mo"}, "after": {"eV_against_the_top_on_the_structures_mesh": -0.62, "parting_C1–H3_Å": 2.33, "bonded": "C to 1 Mo (×3); H to 3 Mo; O to 2 Mo (×2); O to 3 Mo"}}, "at_the_top": {"bonds_to_the_slab_Å": {"C1–Mo(s)": [2.44], "H3–Mo(s)": [1.86], "C5–Mo(s)": [2.41], "O6–Mo(s)": [2.15, 2.17], "C7–Mo(s)": [2.27], "O14–Mo(s)": [2.14, 2.21], "O15–Mo(s)": [2.1, 2.15, 2.22]}, "own_bonds_Å": {"C1–C5": 1.45, "C5–O6": 1.38, "C5–C7": 1.45, "C7–C9": 1.51, "C9–C10": 1.51, "C9–O14": 1.4, "C9–O15": 1.54}, "bader_charge_e": -2.26, "bader_charges_e": {"C1": -0.12, "C5": 0.4, "O6": -1.11, "C7": -0.21, "C9": 0.83, "C10": 0.04, "O14": -1.08, "O15": -1.08}, "work_function_eV": {"clean": 4.84, "with_it": 3.98}, "d_band_centre_of_the_bonded_atoms_when_clean_eV": -0.21, "largest_move_of_a_slab_atom_Å": 0.23, "wavenumbers_cm-1": "879i 127 140 151 212 233 256 268 288 327 337 352 403 437 460 473 493 544 571 587 691 754 844 863 902 947 1022 1059 1063 1095 1169 1203 1250 1350 1376 1407 1423 1425 1575 2951 2989 3019 3027 3037 3080", "structure_Å": "C1 0.00 0.00 2.49; H2 -0.83 0.58 2.92; H3 -0.86 -0.56 1.50; H4 0.26 -0.89 3.06; C5 1.12 0.82 2.08; O6 0.80 2.10 1.68; C7 2.50 0.43 2.31; H8 2.61 -0.42 2.99; C9 3.66 1.39 2.40; C10 4.36 1.51 3.73; H11 5.25 2.14 3.63; H12 3.67 1.99 4.45; H13 4.64 0.52 4.11; O14 3.46 2.63 1.80; O15 4.66 0.78 1.40; Mo(s) 0.32 -0.28 0.08; Mo(s) 2.14 2.67 0.11; Mo(s) -0.58 2.52 0.06; Mo(s) 3.06 -0.21 0.21; Mo(s) 4.89 2.49 0.13; Mo(s) 5.92 -0.18 0.03"}}, "run_times": ["a search for a fragment's poses with the learned potential PET-MAD (79 atoms): 512 s on 16 vCPUs (Intel Xeon).", "a search for a step's saddles with the learned potential PET-MAD (79 atoms): 1,071 s on 16 vCPUs (Intel Xeon).", "rev-vdW-DF2 search for a saddle and its ends in our DFT code, with the learned potential PET-MAD choosing the steps, 2 runs (79 atoms): 494 to 984 s each on 16 vCPUs (AMD EPYC, Intel Xeon).", "rev-vdW-DF2 relaxation of a slab in our DFT code (64 atoms): 29 s on 16 vCPUs (AMD EPYC).", "rev-vdW-DF2 single point on a slab in our DFT code, with a search for lower electronic states, 3 runs (64 to 79 atoms): 20 to 287 s each on 16 vCPUs (AMD EPYC).", "r²SCAN+rVV10 single point on a slab in our DFT code, with a search for lower electronic states, 2 runs (64 to 79 atoms): 166 to 268 s each on 16 vCPUs (AMD EPYC, Intel Xeon).", "optB88-vdW single point on a slab in our DFT code, with a search for lower electronic states, 2 runs (64 to 79 atoms): 41 to 56 s each on 16 vCPUs (AMD EPYC).", "RPBE single point on a slab in our DFT code, with a search for lower electronic states, 2 runs (64 to 79 atoms): 45 to 58 s each on 16 vCPUs (AMD EPYC).", "searches for saddles and their ends with a learned potential, and not DFT (79 atoms): 22 s on one shared H100.", "rev-vdW-DF2 force constants of an adsorbate by finite differences in our DFT code, 3 runs (79 atoms): 451 to 741 s each on 16 vCPUs (AMD EPYC, Intel Xeon)."]}